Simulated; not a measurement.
{"formula": "Hg3SiS2F6", "space_group": "P-3m1", "property": "Seebeck coefficient against doping and temperature", "of": {"carriers": "electrons"}, "method": {"name": "Boltzmann equation at a constant relaxation time, on r²SCAN's bands with spin–orbit coupling and without rVV10", "program": "The DFT code and BoltzTraP2 26.3.1", "known_error": "In our only tests with gaps over 1 eV in r²SCAN, on three oxides and TiCoSb, whose gaps reach 2.2 eV, it fell short of all 14 measured coefficients, typically by a third."}, "notes": ["BoltzTraP2 interpolated the bands from 101 k-points that symmetry leaves distinct, and misses further points near the edges by about 1 meV.", "Each mass is that of one parabolic band with as many electrons and the same conductivity or Seebeck coefficient.", "The values without an axis are for grains of all orientations side by side.", "While one sign of carrier conducts, the coefficient depends on how the relaxation time changes with energy, and not on its length. The second set of values has scattering in proportion to the density of states, which in doped crystals missed measurements by more, nearly always falling short, and sometimes had the wrong sign.", "The highest power factor is sought among the dopings of 10¹⁷ to 10²¹ per cm³ that give the coefficient the carriers' own sign, and leave the Fermi level within 0.5 eV of the gap.", "Doping only moves the Fermi level in the static crystal's bands, which is crude at 10²¹ per cm³. Phonon drag and polarons are left out, and whether the crystal can be so doped or so heated isn't calculated.", "The remaining notes are on the crystal's structure and ground state.", "The gap of a halide in r²SCAN+rVV10 is typically 25 to 35% too narrow, by our tests."], "caution": "The crystal's structure or ground state is in some doubt; see the notes after the results.", "values": {"net_doping_per_cm3": [1e+18, 1e+19, 1e+20, 1e+21], "seebeck_coefficient_microvolt_per_K": {"300 K": [-459, -264, -97, -23], "600 K": [-546, -349, -163, -44], "900 K": [-597, -399, -208, -63]}, "seebeck_coefficient_with_scattering_by_density_of_states_microvolt_per_K": {"300 K": [-412, -221, -69, -8], "600 K": [-500, -304, -124, -15], "900 K": [-549, -351, -163, -22]}, "seebeck_coefficient_by_axis_microvolt_per_K": {"a": {"300 K": [-456, -261, -95, -22], "600 K": [-541, -344, -159, -42], "900 K": [-592, -394, -204, -61]}, "c": {"300 K": [-468, -273, -104, -24], "600 K": [-557, -360, -173, -46], "900 K": [-609, -411, -219, -67]}}, "conductivity_over_relaxation_time_1e18_per_ohm_m_s": {"300 K": [0.037, 0.37, 3.7, 30], "600 K": [0.037, 0.37, 3.6, 30], "900 K": [0.036, 0.36, 3.5, 29]}, "conductivity_over_relaxation_time_by_axis_1e18_per_ohm_m_s": {"a": {"300 K": [0.042, 0.42, 4.0, 30], "600 K": [0.04, 0.4, 3.9, 30], "900 K": [0.038, 0.38, 3.7, 29]}, "c": {"300 K": [0.028, 0.28, 3.1, 31], "600 K": [0.03, 0.3, 3.1, 30], "900 K": [0.031, 0.31, 3.1, 29]}}, "fermi_level_above_the_conduction_band_bottom_eV": {"300 K": [-0.07, -0.01, 0.1, 0.45], "600 K": [-0.2, -0.08, 0.08, 0.44], "900 K": [-0.35, -0.17, 0.04, 0.42]}, "conductivity_mass_in_electron_masses": {"300 K": [0.75, 0.75, 0.76, 0.93], "600 K": [0.77, 0.77, 0.78, 0.94], "900 K": [0.79, 0.79, 0.8, 0.98]}, "seebeck_mass_in_electron_masses": {"300 K": [0.76, 0.76, 0.75, 0.75], "600 K": [0.75, 0.75, 0.74, 0.73], "900 K": [0.74, 0.74, 0.74, 0.72]}, "highest_power_factor_over_relaxation_time_1e10_W_per_m_K2_s": {"300 K": 3.7, "600 K": 9.8, "900 K": 17}, "doping_at_that_power_factor_per_cm3": {"300 K": 5e+19, "600 K": 1e+20, "900 K": 2e+20}, "seebeck_coefficient_at_that_power_factor_microvolt_per_K": {"300 K": -138, "600 K": -141, "900 K": -146}, "gap_of_these_bands_eV": 3.42}, "structure": {"cell": {"a": 7.291, "c": 4.421}, "sites": [["Hg", "3e", 0.5, 0, 0], ["Si", "1b", 0, 0, 0.5], ["S", "2d", "1/3", "2/3", 0.241], ["F", "6i", 0.1104, 0.8896, 0.282]], "relaxed_in": "r²SCAN+rVV10", "starting_structure": "a calculated one from the Materials Project"}, "ground_state": {"method": "r²SCAN+rVV10", "program": "dft", "energy_above_hull_meV_per_atom": 53, "magnetic_order": "none"}, "notes_on_the_results": {"notes": ["The bands have a gap of 3.42 eV, against a gap of 3.44 eV without spin–orbit coupling.", "Within 0.3 eV of their bottom, the conduction bands have minima at Γ (one valley).", "The remaining notes are on the crystal's structure and ground state.", "The crystal lies 53 meV per atom above another structure of this formula, one from Alexandria in space group C2/m."]}, "run_times": {"this_property": ["r²SCAN single point, 2 runs (12 atoms): 7 s (60 k-points) and 8 s (243 k-points) on 4 vCPUs (AMD EPYC).", "r²SCAN single point with band energies, 2 runs (12 atoms, 60 k-points): 7 s (bands at 14 k-points) and 11 s (bands at 45 k-points) on 4 vCPUs (AMD EPYC).", "r²SCAN+SOC single point with band energies, 2 runs (12 atoms, 60 k-points): 11 s (bands at 31 k-points) and 22 s (bands at 107 k-points) on 16 vCPUs (AMD EPYC).", "r²SCAN+SOC single point with band energies (12 atoms, 60 k-points, bands at 3 k-points): 18 s on 4 vCPUs (AMD EPYC).", "BoltzTraP2, band interpolation and Boltzmann transport (12 atoms, 13 bands, 101 irreducible k-points): 7 s on 4 vCPUs (AMD EPYC).", "BoltzTraP2, band interpolation and search for valleys (12 atoms, 13 bands, 101 irreducible k-points): 3 s on 4 vCPUs (AMD EPYC).", "Together these used 13 vCPU-minutes."]}}